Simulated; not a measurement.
{"formula": "TlGdTe2", "space_group": "R-3m", "property": "band gap and magnetic moments under pressure", "method": {"name": "r²SCAN+rVV10, from cells of slightly less and more volume with the shape and atoms relaxed, at 0 K", "program": "dft", "known_error": "In our tests of r²SCAN on nine mostly stiff crystals without moments, the gap's dE/d ln V was on average 1.0 eV from the measured one and its dE/dP 7 meV per GPa, though a soft crystal's error per GPa can be many times that, and those tests say nothing of a magnet's slopes."}, "notes": ["The slopes leave out spin–orbit coupling, which can change them.", "The remaining notes are on the crystal's structure and ground state.", "Without spin–orbit coupling, a narrow gap in r²SCAN+rVV10 of a compound of Sb, Te, Hg or Tl can be too wide as well as too narrow.", "With spin–orbit coupling a gap in r²SCAN+rVV10 is usually too narrow, so it needn't be nearer the real one than the gap without.", "r²SCAN+rVV10 can choose the wrong magnetic order, or give one to a crystal that really has none."], "structure": {"cell": {"a": 4.447, "c": 24.242}, "sites": [["Tl", "3a", 0, 0, 0], ["Gd", "3b", 0, 0, 0.5], ["Te", "6c", 0, 0, 0.2392]], "relaxed_in": "r²SCAN+rVV10", "starting_structure": "a calculated one from the Materials Project"}, "values": {"gap_slope_with_pressure_meV_per_GPa": -130, "gap_slope_with_log_volume_eV": 4.59, "least_direct_gap_slope_with_log_volume_eV": 4.96, "log_moment_slope_with_log_volume": 0.0, "hydrostatic_bulk_modulus_GPa": 35.3}, "ground_state": {"method": "r²SCAN+rVV10", "program": "dft", "energy_above_hull_meV_per_atom": 0, "band_gap_eV": 0.84, "band_gap_with_spin_orbit_eV": 0.73, "magnetic_order": "antiferromagnetic"}, "notes_on_the_results": {"notes": ["With 2% less and more volume (steps of 0.02 in ln V), and the shape and atoms relaxed, in the same magnetic order, the pressure changes by +0.74 and −0.68 GPa, which is a bulk modulus of 35.3 GPa. Each 1% of volume changes a by 0.34% and c by 0.31%.", "The r²SCAN+rVV10 gap changes by −97 meV when squeezed and by +87 meV when stretched, so dE/d ln V is 4.59 eV and dE/dP is −129.9 meV per GPa.", "The least direct gap changes by −102 meV when squeezed and by +97 meV when stretched, so its dE/d ln V is 4.96 eV and its dE/dP is −140.3 meV per GPa.", "The integral of the spin density's size, which is 1.81 μB per atom, changes by +0.01% when squeezed and by 0.00% when stretched, so d ln m/d ln V is 0.00."]}, "run_times": {"this_property": ["r²SCAN+rVV10 relaxation in a fixed cell, 7 runs (8 atoms, 162 k-points, spin-polarised): from 14 s (1 step) to 23 s (3 steps) on 16 vCPUs (AMD EPYC), summing to 2.2 min.", "r²SCAN+rVV10 single point with band energies, 3 runs (8 atoms, 162 k-points, spin-polarised): from 14 s to 17 s (both of those: bands at 46 k-points) on 16 vCPUs (AMD EPYC), summing to 47 s.", "Together these used 47 vCPU-minutes."]}}